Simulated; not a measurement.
{"film": "amorphous SiO₂ with one OH group to six Si", "guest": "Al", "method": "Plane-wave PAW DFT in our DFT code, at Γ, in fixed periodic cells with one added atom of the guest. Many starts were proposed by a learned potential, and r²SCAN found every structure here, with a cutoff of 330 eV, coarse grids and a held total spin. Energies are single points at those structures, with a free spin and the program's search for lower electronic states, in r²SCAN, r²SCAN+rVV10 and PBEsol at 570 eV, and in HSE06 and DD-PBE0 at 510 eV. (The cutoffs are smooth, and the program's warnings quote their upper ends, 10% higher.) Another method may prefer another site, spin or path than r²SCAN's. DD-PBE0 is PBE0 with 1/ε∞ of exact exchange, here 0.47. A full shell with a wide gap was tested for a magnetic state only in r²SCAN. There is no spin–orbit coupling, and no thermal or zero-point term. A cell's highest filled and lowest empty Kohn–Sham levels are given where they lie at the guest, shifted for its images, which can put them outside the gap.", "cells": "The film is modelled by 5 periodic cells, with no surface, which were chosen from 12 for a low energy and a wide gap. Each was built from chosen groups, with no dangling bond, by Wooten, Winer and Weaire's bond switching on our own rough springs, at a chosen 2.15 g/cm³, so its chemistry is assumed, and a deposited film has more defects. The learned potential PET-MAD-S 1.6 then relaxed each, with or without a brief anneal, and kept whichever of 60 or more local disturbances lowered it, and r²SCAN+rVV10 relaxed it to zero stress. This record uses 3 of them.", "check_against_measurements": "We found no measured energy of solution or charge level to check these against. Ten ions' bonds in silica, two silicate glasses and As₂Se₃ were a mean of 3.7% from those in X-ray absorption, and mostly too long, which missed our mark of 3%. The measured ions have compensating charges nearby, which these lack, and six are in a glass of another composition.", "known_errors": "Cells scatter by a median 0.14 eV, and in 10 trials another seed's first search moved the stablest energy by a mean of 0.15 eV (each about 6% of a typical one), and at worst by 0.65 eV. In cells four times as large, 9 energies at charge +1 moved by a mean of 0.02 eV (about 1%), 16 at +2 by 0.10 eV (2%), and 10 at higher charges by 0.25 eV (5%), and at worst by 0.53 eV. About a tenth of charged sites have a potential that is centred away from the guest, and can be further off. VASP's r²SCAN, at the same structures, differed from 21 energies of solution by a mean of 0.04 eV (1.5%). A search twice as hard found a site over 0.1 eV lower for 16 of 81 charges, and ended that much higher for 3. Real films have rarer and deeper sites, and other defects, than a few small cells do, and their density may differ.", "film_alone": {"atoms_in_a_cell": {"Si": 36, "O": 75, "H": 6}, "density_g_per_cm3": 2.2, "r²SCAN_permittivity_at_Γ_as_a_median_of_three_cells": {"static": 3.94, "optical": 2.13}, "gap_at_Γ_eV": {"r²SCAN": 6.36, "r²SCAN+rVV10": 6.23, "PBEsol": 5.64, "HSE06": 7.5, "DD-PBE0": 10.59}}, "definitions": "An energy of solution is that of moving one atom from its own crystal (fcc Al, relaxed in each semilocal method on a dense mesh), or from the vacuum, to the lowest site found in a cell. Any electrons go to or from the middle of that method's gap. A real contact sets another Fermi level, and each eV higher adds the charge × 1 eV, so a negative energy needn't mean that the metal dissolves. A charge is the whole cell's, and needn't be the guest's oxidation state. Its images are corrected by Kumagai and Oba's scheme. Charges from 0 to +3 were tried. A learned potential relaxed over 100 starts in a cell, in its voids and its bonds, and at each charge r²SCAN relaxed the lowest few and some others. The guest replaces no atom, so a slow reaction with the film could end lower. A charge has values only if r²SCAN leaves no loose electron, hole or spin in the film in at least half of the cells, though the film's own bonds may take up or give a pair of electrons. A level under 0 or over the gap lies in a band. Two of the film's atoms count as bonded up to 0.33 Å over their covalent radii's sum, unless both are Si, Ge, B or P and they share two or more N, O or C neighbours. A bond is listed as broken or made only if their distance also changes by over 0.5 Å, and a metal's contacts with metals, Si or Ge aren't listed.", "stablest_charge_at_mid-gap": {"r²SCAN": "+1", "r²SCAN+rVV10": "+1", "PBEsol": "+1", "HSE06": "+1", "DD-PBE0": "+1"}, "its_mean_energy_of_solution_eV": {"from_its_crystal": {"r²SCAN": -1.4, "r²SCAN+rVV10": -1.53, "PBEsol": -0.99}, "from_the_free_atom": {"r²SCAN": -4.99, "r²SCAN+rVV10": -5.27, "PBEsol": -4.8, "HSE06": -4.84, "DD-PBE0": -5.35}}, "references'_moments_μB": {"the_free_atom": 1.0}, "mean_charge_levels_over_the_valence_edge_eV": {"r²SCAN": {"+3/+1": 0.9}, "r²SCAN+rVV10": {"+3/+1": 0.9}, "PBEsol": {"+3/+1": 0.76}, "HSE06": {"+3/+1": 1.84}, "DD-PBE0": {"+3/+1": 3.72}}, "methods_agree_on": {"the_stablest_charge": true, "the_sign_from_its_crystal": true, "the_sign_from_the_free_atom": true}, "by_charge": {"+1": {"mean_from_its_crystal_eV": {"r²SCAN": -1.4, "r²SCAN+rVV10": -1.53, "PBEsol": -0.99}, "mean_from_the_free_atom_eV": {"r²SCAN": -4.99, "r²SCAN+rVV10": -5.27, "PBEsol": -4.8, "HSE06": -4.84, "DD-PBE0": -5.35}, "r²SCAN_lowest_sites": {"cell 1": {"from_its_crystal_eV": -1.76, "charge_correction_in_that_eV": 0.43, "film's_bonds_changed": {"broken": {"O–H": 2}, "made": {"H–H": 1}}, "neighbours_Å": "O 1.71, O 1.73, O 1.94, O 2.01, O 2.19", "guest's_Bader_charge_e": 2.6, "cell's_moment_μB": 0, "atoms_within_3.6_Å_of_the_guest_xyz": "O -0.51 -1.58 -0.42; O 1.65 0.19 -0.45; O -0.24 -0.25 1.91; O -1.86 0.73 -0.23; O 0.34 1.90 1.03; H -1.90 1.71 -0.11; H 0.09 0.19 -2.61; H -0.60 0.47 -2.59; Si 0.45 1.16 2.50; Si -1.87 -2.27 0.02; Si 3.05 -0.57 -0.19; Si -1.67 -0.82 2.60; O -2.22 -1.93 1.59; Si -3.32 0.02 -0.83; O 3.02 -1.01 1.39; Si 0.09 3.46 0.53; O -3.11 -1.57 -0.76"}, "cell 2": {"from_its_crystal_eV": -1.17, "charge_correction_in_that_eV": 0.4, "film's_bonds_changed": {"broken": {"O–H": 1}}, "neighbours_Å": "H 1.54, O 1.70, O 1.91, O 1.94", "guest's_Bader_charge_e": 2.5, "cell's_moment_μB": 0, "highest_filled_level": {"over_the_film's_valence_edge_eV": -0.54, "share_on_the_guest": 0.08}, "atoms_within_3.6_Å_of_the_guest_xyz": "H 0.02 1.16 1.02; O 0.90 0.00 -1.44; O -1.77 -0.41 -0.59; O 0.28 -1.65 0.99; H -2.49 -0.36 0.06; Si 0.84 -2.95 -0.03; O -0.15 -2.85 -1.28; Si -2.25 -0.25 -2.24; Si 0.04 -1.73 2.69; O -0.09 -0.21 3.23; Si 1.88 0.13 -2.69; O -1.97 2.64 -0.34; O -1.90 1.27 -2.60; O 2.36 -2.64 -0.39; O -1.37 -1.33 -3.01"}, "cell 3": {"from_its_crystal_eV": -1.27, "charge_correction_in_that_eV": 0.41, "film's_bonds_changed": {"broken": {"Si–O": 1, "O–H": 1}, "made": {"Si–O": 1}}, "neighbours_Å": "H 1.55, O 1.71, O 1.94, O 1.94, O 2.45", "guest's_Bader_charge_e": 2.51, "cell's_moment_μB": 0, "highest_filled_level": {"over_the_film's_valence_edge_eV": -0.42, "share_on_the_guest": 0.08}, "atoms_within_3.6_Å_of_the_guest_xyz": "H -1.54 -0.18 0.01; O 1.09 0.39 -1.25; O 0.92 0.24 1.69; O 0.35 -1.90 -0.13; O -0.88 2.25 0.42; H -0.40 -2.40 -0.53; H 0.62 0.97 2.28; Si 1.93 -2.45 -0.14; O 2.65 -1.44 0.91; Si 2.03 -0.91 2.30; Si 1.72 0.60 -2.72; O -1.50 1.95 -2.18; Si -2.04 2.48 -0.76"}}}, "+2": {"mean_from_its_crystal_eV": {"r²SCAN": 1.98, "r²SCAN+rVV10": 1.78, "PBEsol": 2.08}, "mean_from_the_free_atom_eV": {"r²SCAN": -1.61, "r²SCAN+rVV10": -1.96, "PBEsol": -1.73, "HSE06": -1.88, "DD-PBE0": -2.67}, "r²SCAN_lowest_sites": {"cell 1": {"from_its_crystal_eV": 1.91, "charge_correction_in_that_eV": 1.6, "film's_bonds_changed": "none", "neighbours_Å": "O 1.90, O 1.96, O 1.99, O 2.07, O 2.14", "guest's_Bader_charge_e": 1.95, "cell's_moment_μB": 1.0, "guest's_Hirshfeld_moment_μB": 0.56, "highest_filled_level": {"over_the_film's_valence_edge_eV": 1.88, "share_on_the_guest": 0.52}, "atoms_within_3.6_Å_of_the_guest_xyz": "O -0.39 -1.85 -0.21; O 1.93 -0.20 -0.32; O -1.94 0.39 0.16; O -0.12 -0.51 2.01; O 0.62 1.63 1.23; H 2.01 0.38 -1.11; H -2.02 1.36 0.30; H 0.22 -2.43 -0.71; Si 0.62 0.83 2.68; Si -1.83 -2.63 0.28; Si 0.30 3.19 0.76; Si -1.49 -1.09 2.80; Si -3.28 -0.32 -0.58; O -1.24 3.19 0.23; O -2.06 -2.21 1.81; Si 3.36 -1.05 0.04; O -3.00 -1.92 -0.55"}, "cell 2": {"from_its_crystal_eV": 1.93, "charge_correction_in_that_eV": 1.49, "film's_bonds_changed": {"broken": {"Si–O": 2, "O–H": 1}, "made": {"Si–O": 1, "O–H": 1}}, "neighbours_Å": "O 1.69, O 1.69, O 1.84, O 1.87", "guest's_Bader_charge_e": 2.6, "cell's_moment_μB": 1.0, "guest's_Hirshfeld_moment_μB": 0.01, "highest_filled_level": {"over_the_film's_valence_edge_eV": -0.39, "share_on_the_guest": 0.01}, "lowest_empty_level": {"over_the_film's_valence_edge_eV": 2.47, "share_on_the_guest": 0.01}, "atoms_within_3.6_Å_of_the_guest_xyz": "O -0.26 -1.25 -1.11; O -0.42 1.63 -0.16; O 1.79 0.08 0.43; O -1.07 -0.40 1.48; H 2.09 0.48 1.26; H -0.79 -1.09 2.11; Si -0.23 -2.79 -0.67; O 0.61 -2.82 0.73; Si -2.75 0.02 1.25; Si -1.51 2.61 0.44; Si 2.95 0.12 -0.85; O -3.05 -0.42 -0.26; O 2.41 1.25 -1.84; O -2.68 1.67 1.23; O 2.85 -1.35 -1.44"}, "cell 3": {"from_its_crystal_eV": 2.1, "charge_correction_in_that_eV": 1.67, "film's_bonds_changed": "none", "neighbours_Å": "O 1.84, O 1.90, O 1.92", "guest's_Bader_charge_e": 1.85, "cell's_moment_μB": 1.0, "guest's_Hirshfeld_moment_μB": 0.72, "highest_filled_level": {"over_the_film's_valence_edge_eV": -0.04, "share_on_the_guest": 0.69}, "lowest_empty_level": {"over_the_film's_valence_edge_eV": 2.5, "share_on_the_guest": 0.59}, "atoms_within_3.6_Å_of_the_guest_xyz": "O 1.72 -0.48 0.46; O -0.88 -1.44 -0.88; O -1.09 -0.82 1.35; H 2.02 -1.39 0.79; H -0.58 -1.94 -1.69; Si -1.71 -2.11 0.44; O 2.57 1.63 -0.78; Si 3.16 0.42 0.11; Si -1.03 -0.70 3.06"}}}, "+3": {"mean_from_its_crystal_eV": {"r²SCAN": 3.16, "r²SCAN+rVV10": 2.9, "PBEsol": 3.12}, "mean_from_the_free_atom_eV": {"r²SCAN": -0.43, "r²SCAN+rVV10": -0.84, "PBEsol": -0.69, "HSE06": -1.02, "DD-PBE0": -2.2}, "r²SCAN_lowest_sites": {"cell 1": {"from_its_crystal_eV": 2.65, "charge_correction_in_that_eV": 3.72, "film's_bonds_changed": "none", "neighbours_Å": "O 1.82, O 1.87, O 1.89, O 1.90, O 1.92", "guest's_Bader_charge_e": 2.62, "cell's_moment_μB": 0, "atoms_within_3.6_Å_of_the_guest_xyz": "O 1.64 -0.10 0.79; O -0.65 -1.75 0.13; O 0.87 -0.11 -1.67; O -0.87 1.03 1.34; O -1.50 0.83 -0.87; H -1.13 -1.97 -0.70; H 1.70 0.37 -1.85; H -0.75 1.31 2.27; Si -2.33 1.36 0.52; O 1.51 2.49 0.78; O -1.23 -1.09 -2.57; Si 2.31 1.32 1.54; Si 2.75 -1.41 0.44; Si -2.04 0.32 -2.41; Si 0.35 -1.17 -2.94; O 2.09 -2.50 -0.51; O -3.26 0.14 0.89; Si -0.53 -3.21 1.13"}, "cell 2": {"from_its_crystal_eV": 3.22, "charge_correction_in_that_eV": 3.68, "film's_bonds_changed": "none", "neighbours_Å": "O 1.88, O 1.88, O 1.90, O 1.90, O 1.99", "guest's_Bader_charge_e": 2.61, "cell's_moment_μB": 0, "atoms_within_3.6_Å_of_the_guest_xyz": "O 0.41 1.54 1.00; O 1.43 -1.13 -0.47; O -1.76 -0.38 -0.60; O 0.38 1.01 -1.57; O -0.82 -1.10 1.44; H 1.91 -1.62 0.22; H -0.37 1.43 -2.04; Si -2.36 -1.29 0.72; Si -0.98 2.57 1.31; O 2.60 1.59 -0.44; Si 2.02 1.44 -1.93; Si 1.94 2.40 0.78; O -2.01 1.54 1.96; Si 1.98 -1.35 -2.17; O 0.56 -1.62 -2.78; O -1.42 2.99 -0.17; Si -2.60 0.02 -2.08; O -2.26 1.60 -2.18; Si -0.53 -1.76 3.01"}, "cell 3": {"from_its_crystal_eV": 3.61, "charge_correction_in_that_eV": 3.74, "film's_bonds_changed": "none", "neighbours_Å": "O 1.82, O 1.83, O 1.84, O 1.84", "guest's_Bader_charge_e": 2.6, "cell's_moment_μB": 0, "atoms_within_3.6_Å_of_the_guest_xyz": "O 1.54 0.12 0.97; O 0.61 -1.23 -1.22; O -1.12 -0.93 1.12; O -0.33 1.63 -0.79; H 1.65 0.95 1.48; H -0.01 -1.95 -1.45; O 0.70 2.56 1.46; Si 0.53 3.03 -0.08; Si -0.88 -0.79 2.94; Si -1.69 -2.60 0.75; Si 2.84 -1.08 0.98; Si 2.26 -1.23 -1.92; Si -1.31 1.95 -2.29; O -0.57 0.72 3.28; O -1.69 -2.83 -0.84; O 3.17 -1.12 -0.60; O -2.58 1.00 -2.05; O 2.08 -2.42 1.39; O 2.19 0.11 -2.79"}}}}, "charges_with_no_value": {"0": "In r²SCAN much of the spin lies in the film, away from the guest, in most or all of the cells."}, "doubts": ["Some of these results are doubtful; see the notes after them."], "notes_on_the_results": {"doubts": ["At charge +1 in cell 3, the film ends 0.06 eV lower in r²SCAN once the guest is taken out again, and that gain isn't counted.", "At charge +3 in cell 3, the film ends 0.06 eV lower in r²SCAN once the guest is taken out again, and that gain isn't counted."]}, "run_times": ["the guest's starting places, by geometry alone, 3 runs: 9 to 11 s each on 4 vCPUs (AMD EPYC).", "relaxations with a learned potential, and not DFT, 24 runs (118 atoms): 7 to 47 s each on one shared H100.", "relaxations at each charge, in r²SCAN at the searches' cutoff, in our DFT code, 3 runs (118 atoms): 860 to 1,125 s each on 8 vCPUs (AMD EPYC).", "single points in r²SCAN, then r²SCAN+rVV10, then PBEsol, with the search for lower states, in our DFT code, 12 runs (117 to 118 atoms): 43 to 272 s each on 8 vCPUs (AMD EPYC, Intel Xeon).", "single points in HSE06, then DD-PBE0, with the search for lower states, in our DFT code, 12 runs (117 to 118 atoms): 13 to 22 s each on one H200.", "relaxations at each charge, in r²SCAN at the searches' cutoff, in our DFT code, 3 runs (118 atoms): 65 to 236 s each on 4 vCPUs (AMD EPYC, Intel Xeon).", "relaxations of the film with the guest taken out, in r²SCAN at the searches' cutoff, in our DFT code, 3 runs (117 atoms): 305 to 655 s each on 4 vCPUs (AMD EPYC, Intel Xeon).", "single points in r²SCAN, with the search for lower states, in our DFT code, 3 runs (117 atoms): 60 to 158 s each on 8 vCPUs (AMD EPYC).", "the free atom in r²SCAN, in our DFT code (1 atoms): 227 s on 8 vCPUs (AMD EPYC).", "the free atom in r²SCAN+rVV10, in our DFT code (1 atoms): 298 s on 8 vCPUs (AMD EPYC).", "the free atom in PBEsol, in our DFT code (1 atoms): 52 s on 8 vCPUs (AMD EPYC).", "the free atom in HSE06, in our DFT code (1 atoms): 107 s on 8 vCPUs (AMD EPYC).", "the free atom in DD-PBE0, in our DFT code (1 atoms): 119 s on 8 vCPUs (AMD EPYC).", "the guest's own crystal, relaxed in r²SCAN, in our DFT code (1 atoms): 9 s on 8 vCPUs (AMD EPYC).", "the guest's own crystal, relaxed in r²SCAN+rVV10, in our DFT code (1 atoms): 8 s on 8 vCPUs (AMD EPYC).", "the guest's own crystal, relaxed in PBEsol, in our DFT code (1 atoms): 6 s on 8 vCPUs (AMD EPYC)."]}